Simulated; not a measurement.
{"formula": "Hg(NH2)Cl", "space_group": "Pmma", "property": "phonon spectrum", "method": {"name": "harmonic phonons by finite displacements in r²SCAN+rVV10", "program": "The DFT code for the forces and phonopy 4.13 for the interpolation, with our own scripts for the force constants and sums", "known_error": "In our tests of r²SCAN on insulators without moments, the highest optical frequency at Γ, without any longitudinal shift, was typically 1.3% from the measured one (91 crystals) and the entropy at 298 K 1.2% (62), with nine in ten within about 6 and 4%, but one soft polar mode was 30% too low."}, "notes": ["The force constants are from frozen waves at 10 distinct wavevectors, on a superlattice that is at least 13 Å across.", "The LO–TO splitting is from Born charges and ε∞ found by perturbation theory with r²SCAN.", "The optical frequencies at Γ are without the shift of the longitudinal modes.", "The sums over the modes are given whether or not the crystal survives to each temperature, and leave out anharmonicity and thermal expansion.", "An instability between the calculated wavevectors could be missed, as could a weak one to a uniform strain.", "The Debye temperature is that of a Debye spectrum with the same mean frequency, and can lie far from the usual one, which rests on the sound waves.", "The dispersion's lines are in the reciprocal axes of the conventional cell, and run from Γ up to the wave that doubles the primitive cell. A point with * is interpolated, which is least sure for the lowest branches, and can make a real mode imaginary. At ζ = 0 the longitudinal modes have their shift for that direction.", "Wavevectors q are in the reciprocal axes of the conventional cell.", "The values leave out spin–orbit coupling.", "The remaining notes are on the crystal's structure and ground state.", "The gap in r²SCAN+rVV10 is typically 20 to 30% too narrow, by our tests."], "structure": {"cell": {"a": 6.742, "b": 4.363, "c": 5.079}, "sites": [["Hg", "2a", 0, 0, 0], ["N", "2e", 0.25, 0, 0.2395], ["H", "4k", 0.25, 0.1875, 0.3613], ["Cl", "2f", 0.25, 0.5, 0.7226]], "relaxed_in": "r²SCAN+rVV10", "starting_structure": "a calculated one from the Materials Project"}, "values": {"has_imaginary_modes": false, "highest_frequency_cm-1": 3380, "optical_frequencies_at_gamma_cm-1": [45, 57, 64, 99, 101, 106, 119, 124, 150, 189, 245, 462, 514, 549, 571, 653, 687, 990, 1032, 1057, 1066, 1584, 1587, 3302, 3305, 3356, 3356], "highest_longitudinal_frequency_at_gamma_cm-1": 3377, "frequencies_at_zone_boundary_cm-1": {"q = (0, 0, 1/2)": [20, 38, 47, 55, 62, 86, 88, 126, 128, 135, 150, 163, 178, 232, 460, 512, 548, 573, 645, 678, 998, 1020, 1043, 1074, 1581, 1589, 3307, 3338, 3357, 3357], "q = (0, 1/2, 0)": [22, 43, 48, 58, 66, 82, 90, 126, 133, 136, 139, 186, 193, 260, 456, 511, 542, 569, 672, 701, 1000, 1041, 1050, 1055, 1555, 1556, 3291, 3303, 3373, 3380], "q = (0, 1/2, 1/2)": [26, 28, 32, 48, 55, 67, 103, 104, 107, 113, 144, 149, 211, 269, 459, 513, 545, 570, 682, 727, 1014, 1036, 1039, 1069, 1554, 1557, 3290, 3298, 3371, 3375], "q = (1/2, 0, 0)": [28, 28, 29, 29, 92, 92, 104, 104, 111, 111, 124, 124, 219, 219, 501, 501, 560, 560, 668, 668, 1012, 1012, 1062, 1062, 1584, 1584, 3303, 3303, 3356, 3356], "q = (1/2, 1/2, 1/2)": [35, 35, 36, 36, 87, 87, 88, 88, 109, 109, 128, 128, 242, 242, 495, 495, 557, 557, 701, 701, 1033, 1033, 1057, 1057, 1556, 1556, 3293, 3293, 3373, 3373], "q = (1/2, 0, 1/2)": [41, 41, 50, 50, 85, 85, 88, 88, 134, 134, 153, 153, 204, 204, 495, 495, 559, 559, 660, 660, 1010, 1010, 1063, 1063, 1583, 1583, 3316, 3316, 3357, 3357], "q = (1/2, 1/2, 0)": [43, 43, 55, 55, 83, 83, 86, 86, 133, 133, 153, 153, 230, 230, 493, 493, 554, 554, 684, 684, 1026, 1026, 1051, 1051, 1555, 1555, 3296, 3296, 3376, 3376]}, "dispersion_cm-1": {"(ζ, 0, 0)": {"ζ = 0": [0, 0, 0, 45, 57, 99, 101, 106, 115, 119, 124, 150, 189, 245, 462, 514, 549, 584, 653, 687, 990, 1032, 1059, 1066, 1584, 1587, 3302, 3305, 3356, 3356], "ζ = 1/4*": [13, 15, 39, 41, 53, 101, 104, 106, 114, 120, 125, 136, 198, 238, 474, 518, 546, 577, 657, 681, 996, 1026, 1060, 1065, 1584, 1586, 3302, 3304, 3356, 3356], "ζ = 1/2": [28, 28, 29, 29, 92, 92, 104, 104, 111, 111, 124, 124, 219, 219, 501, 501, 560, 560, 668, 668, 1012, 1012, 1062, 1062, 1584, 1584, 3303, 3303, 3356, 3356]}, "(0, ζ, 0)": {"ζ = 0": [0, 0, 0, 45, 57, 64, 101, 106, 119, 124, 150, 160, 189, 257, 462, 514, 549, 571, 653, 690, 990, 1032, 1057, 1066, 1584, 1587, 3302, 3305, 3356, 3377], "ζ = 1/4*": [18, 33, 47, 47, 57, 73, 98, 114, 126, 129, 144, 173, 191, 259, 458, 513, 547, 570, 666, 695, 995, 1036, 1054, 1062, 1570, 1570, 3294, 3305, 3367, 3377], "ζ = 1/2": [22, 43, 48, 58, 66, 82, 90, 126, 133, 136, 139, 186, 193, 260, 456, 511, 542, 569, 672, 701, 1000, 1041, 1050, 1055, 1555, 1556, 3291, 3303, 3373, 3380]}, "(0, 0, ζ)": {"ζ = 0": [0, 0, 0, 45, 57, 64, 99, 101, 106, 124, 147, 172, 189, 245, 462, 514, 549, 571, 653, 687, 990, 1032, 1057, 1066, 1584, 1594, 3305, 3338, 3356, 3356], "ζ = 1/4*": [14, 29, 43, 46, 56, 71, 99, 101, 129, 134, 146, 166, 179, 241, 461, 513, 548, 572, 649, 683, 993, 1027, 1048, 1072, 1583, 1592, 3306, 3338, 3356, 3357], "ζ = 1/2": [20, 38, 47, 55, 62, 86, 88, 126, 128, 135, 150, 163, 178, 232, 460, 512, 548, 573, 645, 678, 998, 1020, 1043, 1074, 1581, 1589, 3307, 3338, 3357, 3357]}}, "density_of_states": {"bin_width_cm-1": 200, "percent_of_modes": [41, 5, 13, 7, 1, 13, 0, 7, 0, 0, 0, 0, 0, 0, 0, 0, 13]}, "mean_frequency_cm-1": 853, "mean_frequency_by_element_cm-1": {"Hg": 80, "N": 617, "H": 1723, "Cl": 120}, "debye_temperature_of_the_mean_frequency_K": 1636, "widest_gap_cm-1": 1696, "branch_groups": [{"branches": 14, "range_cm-1": [0, 269], "kinetic_energy_percent": {"Cl": 43, "Hg": 41, "N": 12}}, {"branches": 2, "range_cm-1": [456, 518], "kinetic_energy_percent": {"N": 87, "H": 12}}, {"branches": 2, "range_cm-1": [541, 584], "kinetic_energy_percent": {"N": 75, "H": 14, "Hg": 10}}, {"branches": 2, "range_cm-1": [645, 727], "kinetic_energy_percent": {"H": 79, "N": 20}}, {"branches": 4, "range_cm-1": [990, 1074], "kinetic_energy_percent": {"H": 92}}, {"branches": 2, "range_cm-1": [1554, 1594], "kinetic_energy_percent": {"H": 93}}, {"branches": 2, "range_cm-1": [3290, 3338], "kinetic_energy_percent": {"H": 96}}, {"branches": 2, "range_cm-1": [3355, 3380], "kinetic_energy_percent": {"H": 91}}], "zero_point_energy_meV_per_atom": 158.6, "vibrational_free_energy_meV_per_atom": {"50 K": 158, "100 K": 154, "200 K": 139, "298 K": 118, "600 K": 26, "1000 K": -141}, "vibrational_entropy_J_per_K_mol_atoms": {"50 K": 4.7, "100 K": 10.2, "200 K": 17.8, "298 K": 23.2, "600 K": 34.8, "1000 K": 44.9}, "isochoric_heat_capacity_J_per_K_mol_atoms": {"50 K": 6.2, "100 K": 9.5, "200 K": 12.5, "298 K": 14.7, "600 K": 18.5, "1000 K": 20.8}, "isochoric_specific_heat_at_298_K_J_per_g_K": 0.291, "mean_on_site_force_constant_N_per_m": {"Hg": 206, "N": 653, "H": 253, "Cl": 34}, "rms_displacement_along_one_axis_at_298_K_Å": {"Hg": 0.146, "N": 0.147, "H": 0.202, "Cl": 0.157}, "rms_displacement_along_one_axis_at_0_K_Å": {"Hg": 0.042, "N": 0.064, "H": 0.135, "Cl": 0.067}, "rms_displacement_by_axis_at_298_K_Å": {"Hg": {"a": 0.127, "b": 0.155, "c": 0.153}, "N": {"a": 0.146, "b": 0.151, "c": 0.143}, "H": {"a": 0.209, "b": 0.201, "c": 0.196}, "Cl": {"a": 0.178, "b": 0.142, "c": 0.149}}}, "ground_state": {"method": "r²SCAN+rVV10", "program": "dft", "energy_above_hull_meV_per_atom": 124, "magnetic_order": "none"}, "notes_on_the_results": {"notes": ["The zone's boundary is listed only where a wave doubles the cell. The softest mode there has 89% of its kinetic energy on Hg, and moves the atoms mostly along a."]}, "run_times": {"this_property": ["r²SCAN+rVV10 single point, 13 runs (10 atoms, 128 k-points): 9 to 14 s each on 4 vCPUs (AMD EPYC), summing to 2.7 min.", "r²SCAN+rVV10 single point, 55 runs: from 7 s (20 atoms, 64 k-points) to 21 s (40 atoms, 32 k-points) on 16 vCPUs (AMD EPYC), summing to 12 min.", "r²SCAN DFPT permittivity and Born charges with their ground state (10 atoms, 72 k-points, further k-points of its own for the field's response): 12 s on 16 vCPUs (AMD EPYC).", "phonopy, phonon spectrum and thermal properties from given force constants (10 atoms): 3 s on 4 vCPUs (AMD EPYC).", "phonopy, phonon density of states from given force constants (10 atoms): 2 s on 4 vCPUs (AMD EPYC).", "phonopy, phonon dispersion from given force constants (10 atoms): 2 s on 4 vCPUs (AMD EPYC).", "Together these used 3.3 vCPU-hours."]}}